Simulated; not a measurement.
{"formula": "C12H12Br2N4O3", "space_group": "P2_1", "property": "Bader charges", "method": {"name": "r²SCAN+rVV10, with Bader's analysis of the density", "program": "our DFT code", "known_error": "In our tests on over 100 crystals, our DFT code's and VASP's mean charges of an element differed by 0.01 e in the median, and by about 0.3 e at most, in perchlorates, where our DFT code's match a calculation with all the electrons."}, "notes": ["Sites are numbered by element in the order of the structure's list, and are given only where an element's atoms differ by 0.05 e or more.", "A Bader charge is not an oxidation state: in a salt it's usually smaller, and in an alloy it also counts how the atoms share the space.", "Our own script averages the atoms' charges, and gives any maximum of the density on a bond between two like atoms of a non-metal or metalloid to those atoms.", "The remaining notes are on the crystal's structure and ground state.", "In a crystal of molecules, the gap in r²SCAN+rVV10 was typically 35 to 45% narrower than by G₀W₀ in our tests."], "values": {"mean_charges_e": {"C": 0.55, "H": 0.19, "O": -1.25, "N": -1.29, "Br": -0.01}, "charges_of_unlike_sites_e": {"C1": -0.03, "C2": 0.38, "C3": 0.38, "C4": 0.95, "C5": 0.42, "C6": 0.38, "C7": 0.32, "C8": 1.54, "C9": 0.35, "C10": -0.04, "C11": 0.02, "C12": 1.99, "H1": 0.05, "H2": 0.51, "H3": 0.66, "H4": 0.08, "H5": 0.02, "H6": 0.05, "H7": 0.06, "H8": 0.07, "H9": 0.08, "H10": 0.11, "H11": 0.11, "H12": 0.46, "N1": -1.3, "N2": -1.32, "N3": -1.28, "N4": -1.25}, "mean_basin_volumes_Å3": {"C": 7.9, "H": 5.4, "O": 17.3, "N": 12.4, "Br": 36.2}}, "structure": {"cell": {"a": 6.567, "b": 8.172, "c": 12.75, "beta": 98.44}, "sites": [["C", "2a", 0.0256, 0.0111, 0.243], ["C", "2a", 0.0458, 0.6714, 0.7105], ["C", "2a", 0.1097, 0.7823, 0.8065], ["C", "2a", 0.0951, 0.5, 0.8704], ["C", "2a", 0.1709, 0.2216, 0.4679], ["C", "2a", 0.2167, 0.6634, 0.8895], ["C", "2a", 0.222, 0.2062, 0.8684], ["C", "2a", 0.2563, 0.3791, 0.214], ["C", "2a", 0.2731, 0.3348, 0.3258], ["C", "2a", 0.3599, 0.2953, 0.5002], ["C", "2a", 0.4258, 0.3658, 0.4104], ["C", "2a", 0.4455, 0.4498, 0.8788], ["H", "2a", 0.0008, 0.4054, 0.7086], ["H", "2a", 0.0545, 0.3882, 0.0781], ["H", "2a", 0.1726, 0.939, 0.0842], ["H", "2a", 0.178, 0.6518, 0.6692], ["H", "2a", 0.1337, 0.1783, 0.7907], ["H", "2a", 0.1904, 1.018, 0.24], ["H", "2a", 0.1362, 0.1631, 0.9301], ["H", "2a", 0.2132, 0.8806, 0.7891], ["H", "2a", 0.2157, 0.7073, 0.9704], ["H", "2a", 0.3698, 0.1435, 0.8744], ["H", "2a", 0.4362, 0.9361, 0.5925], ["H", "2a", 0.4575, 0.1918, 0.1063], ["O", "2a", 0.0311, 0.9749, 0.0524], ["O", "2a", 0.3914, 0.8726, 0.1202], ["O", "2a", 0.4011, 0.4397, 0.1755], ["N", "2a", 0.0728, 0.3451, 0.1543], ["N", "2a", 0.1172, 0.2481, 0.3622], ["N", "2a", 0.2597, 0.3796, 0.8797], ["N", "2a", 0.4221, 0.6158, 0.8724], ["Br", "2a", -0.0048, 0.1185, 0.5485], ["Br", "2a", 0.4869, 0.3104, 0.6409]], "relaxed_in": "r²SCAN+rVV10", "starting_structure": "a measured one from the Crystallography Open Database"}, "ground_state": {"method": "r²SCAN+rVV10", "program": "our DFT code", "energy_above_hull_meV_per_atom": 264, "magnetic_order": "none"}, "run_times": {"this_property": ["Our DFT code, r²SCAN+rVV10 single point with Bader charges (66 atoms, 75 k-points): 32 s on 16 vCPUs (AMD EPYC)."]}}